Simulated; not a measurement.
{"formula": "Sm9Ga4", "space_group": "I4/m", "property": "Bader charges", "method": {"name": "r²SCAN, with Bader's analysis of the density", "program": "our DFT code", "known_error": "In our tests on ten compounds of lanthanides with 4f in the core, our DFT code's charge on the lanthanide was 0.03 to 0.08 e higher than VASP's, and no other element's differed by more."}, "notes": ["Sites are numbered by element in the order of the structure's list, and are given only where an element's atoms differ by 0.05 e or more.", "A Bader charge is not an oxidation state: in a salt it's usually smaller, and in an alloy it also counts how the atoms share the space.", "Our own script averages the atoms' charges, and gives any maximum of the density on a bond between two like atoms of a non-metal or metalloid to those atoms.", "Electrons between the atoms, as in an electride, count as an atom's unless the density has a maximum there.", "The remaining notes are on the crystal's structure and ground state.", "Sm is calculated as trivalent, with its 4f electrons held in the core, so their moment and levels are left out. Its PAW file is pslibrary's, regenerated with an added f projector that was set by agreement with VASP."], "structure": {"cell": {"a": 11.911, "c": 5.097}, "sites": [["Sm", "2a", 0, 0, 0], ["Sm", "8h", 0.093, 0.373, 0], ["Sm", "8h", 0.3158, 0.6127, 0], ["Ga", "8h", 0.1134, 0.7689, 0]], "relaxed_in": "r²SCAN", "starting_structure": "a measured one from the Crystallography Open Database"}, "values": {"mean_charges_e": {"Sm": 0.88, "Ga": -1.92}, "charges_of_unlike_sites_e": {"Sm1": 0.92, "Sm2": 0.82, "Sm3": 0.93}, "mean_basin_volumes_Å3": {"Sm": 25.2, "Ga": 33.1}, "electrons_outside_the_atoms_per_formula_unit": 0.25}, "ground_state": {"method": "r²SCAN", "program": "our DFT code", "energy_above_hull_meV_per_atom": 2, "magnetic_order_without_4f_moments": "none"}, "notes_on_the_results": {"notes": ["The density has maxima away from the nuclei, whose 0.25 electrons per formula unit belong to no atom."]}, "run_times": {"this_property": ["Our DFT code, r²SCAN single point with Bader charges (13 atoms, 320 k-points): 19 s on 16 vCPUs (AMD EPYC)."]}}